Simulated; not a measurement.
{"formula": "Zr3RhO", "space_group": "Cmcm", "property": "electric field gradients and quadrupole couplings", "method": {"name": "r²SCAN", "program": "dft", "known_error": "In our tests on 74 crystals, 83 quadrupole couplings of various elements lay typically 10% from the measured ones, and within 25% four times in five, though small ones can be far off."}, "notes": ["The gradients are for atoms at rest. Vzz is the tensor's principal value of largest size. A coupling is the size of eQVzz/h, for the isotope's tabulated quadrupole moment Q (Stone, IAEA, INDC(NDS)-0833, 2021). A site's number counts its element's sites in the structure's order."], "caution": "Some of these results are doubtful; see the notes after them.", "values": {"sites": {"Zr1": {"Vzz_1e21_V_per_m2": -5.95, "asymmetry": 0.69, "isotope": "91Zr", "quadrupole_coupling_size_MHz": 25.3, "highest_NQR_line_MHz": 7.05}, "Zr2": {"Vzz_1e21_V_per_m2": -2.46, "asymmetry": 0.95, "isotope": "91Zr", "quadrupole_coupling_size_MHz": 10.5, "highest_NQR_line_MHz": 2.79}, "Rh": {"Vzz_1e21_V_per_m2": 12.3, "asymmetry": 0.52}, "O": {"Vzz_1e21_V_per_m2": -1.22, "asymmetry": 0.24, "Vzz_axis": "at 47° to its shortest bond (to Zr)", "isotope": "17O", "quadrupole_coupling_size_MHz": 0.755, "highest_NQR_line_MHz": 0.224}}}, "structure": {"cell": {"a": 3.356, "b": 11.194, "c": 8.941}, "sites": [["Zr", "4c", 0, 0.0592, 0.25], ["Zr", "8f", 0, 0.3657, 0.0588], ["Rh", "4c", 0, 0.7533, 0.25], ["O", "4a", 0, 0, 0]], "relaxed_in": "r²SCAN", "starting_structure": "a calculated one from the Alexandria database"}, "ground_state": {"method": "r²SCAN", "program": "dft", "energy_above_hull_meV_per_atom": 0, "magnetic_order": "none"}, "notes_on_the_results": {"notes": ["By Löwdin's projections, O's p orbital along the axis of Vzz holds 1.66 electrons, and the two across it 1.64 each on average. These counts move charge from anions to cations, so they compare only between sites with like neighbours, and to about 0.03 electron. In our tests an imbalance of under 0.2 electron followed the gradient poorly.", "At Zr1, Zr2 and Rh, a coarser mesh of k-points may change the gradient by up to a quarter, or by 0.04 × 10²¹ V/m² where it is small.", "Where the asymmetry is near 1, Vzz's sign and axis say little."]}, "run_times": {"this_property": ["r²SCAN single point with electric field gradients, 2 runs (10 atoms): 14 s (1,176 k-points) and 17 s (2,304 k-points) on 16 vCPUs (AMD EPYC).", "r²SCAN single point (10 atoms, 576 k-points): 36 s on 4 vCPUs (AMD EPYC).", "Together these used 11 vCPU-minutes."]}}